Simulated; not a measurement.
{"series": "A molecule breaks one of a surface atom's bonds (the proton's relay: none; the surface: Si(100)-(2×1), with one F on each dimer atom; the site: 1; the bond: to *Si (a back bond); the atom's end groups: F₂; the atom's bonds to the solid: 2; the earlier steps: 1 × F₂; the atom's replaced neighbours: 1 Ge)", "what_changes": "the etchant", "about": "These values are gathered from the members' own records, and the series may have further members that aren't given here. A pair of members is compared in the methods that have both. The methods disagree on it if two put it in opposite orders, each by more than any stated margin, and it's otherwise too close to tell if one is within that margin. Signs are counted likewise. A percentage is null where the mean size is within the margin. Agreement between methods doesn't show that they're right.", "quantities": [{"quantity": "the reaction energy, in eV", "methods_and_checks": [{"for": ["F₂"], "about": "Plane-wave PAW DFT on slabs in VASP 6.6.1, with no zero-point terms. A learned potential proposed the structures, r²SCAN+rVV10 converged them, and any other method is a single point on those. Where 17 saddles from the same search were set against experiments, mostly for small molecules on silicon and metals, r²SCAN+rVV10's energy from the gas was off by 0.38 eV on average (70% of their mean size), and too low in 16. Against seven measured activation energies of eliminations from silanes, halodisilanes and germanes in the gas, r²SCAN+rVV10 with zero-point terms was off by 0.18 eV on average (8%), and missed our mark on the changes between like reactions (0.28 eV off, or about 100% of their mean size). On those molecules ωB97M-V (7%) and CCSD(T) (5%) met our marks. The highest step of one atom's removal didn't predict the measured activation energies of eight whole etches of Si and SiO₂, and missed our mark. Three of those, all by halogens or their atoms, had a stage for which no path to a stable product was found, and the other five were off by 0.8 eV on average (about 80%). These checks, and any counts of repeated searches, are from calculations in our DFT code, another code. The quickest 26 of 28 steps that were searched afresh in both codes had the same sort of outcome, though in one a search found only a part of the path. Their r²SCAN+rVV10 barriers and other energies differed by a mean 0.018 eV (under 2%), and by at most 0.05 eV but for two reaction energies (0.13 and 0.28 eV), whose searches probably found different products. The other 2 weren't compared. RPBE has no dispersion term, so can put a state that dispersion binds, as it does a large adsorbed molecule, far too high. The methods' agreement is therefore also counted without it."}, {"for": ["HF"], "about": "Plane-wave PAW DFT on slabs in VASP 6.6.1, with no zero-point terms. A learned potential proposed the structures, r²SCAN+rVV10 converged them, and any other method is a single point on those. Where 17 saddles from the same search were set against experiments, mostly for small molecules on silicon and metals, r²SCAN+rVV10's energy from the gas was off by 0.38 eV on average (70% of their mean size), and too low in 16. Against seven measured activation energies of eliminations from silanes, halodisilanes and germanes in the gas, r²SCAN+rVV10 with zero-point terms was off by 0.18 eV on average (8%), and missed our mark on the changes between like reactions (0.28 eV off, or about 100% of their mean size). On those molecules ωB97M-V (7%) and CCSD(T) (5%) met our marks. The highest step of one atom's removal didn't predict the measured activation energies of eight whole etches of Si and SiO₂, and missed our mark. Three of those, all by halogens or their atoms, had a stage for which no path to a stable product was found, and the other five were off by 0.8 eV on average (about 80%). These checks, and any counts of repeated searches, are from calculations in our DFT code, another code. The quickest 26 of 28 steps that were searched afresh in both codes had the same sort of outcome, though in one a search found only a part of the path. Their r²SCAN+rVV10 barriers and other energies differed by a mean 0.018 eV (under 2%), and by at most 0.05 eV but for two reaction energies (0.13 and 0.28 eV), whose searches probably found different products. The other 2 weren't compared. RPBE has no dispersion term, so can put a state that dispersion binds, as it does a large adsorbed molecule, far too high. The methods' agreement is therefore also counted without it. A value “on a cluster” is a hybrid's on the slab, corrected to the named method on a cluster that is cut from it, and so isn't independent of that hybrid's."}], "members": [{"member": "F₂", "note": "Its own record lists a doubt. A search for the etchant's first reaction there has a record of its own. It's to the lowest product found. The first search's product gives -7.51 eV in r²SCAN+rVV10.", "r²SCAN+rVV10": -7.86, "HSE06-D3(BJ)": -7.53, "rev-vdW-DF2": -7.38, "RPBE": -6.74}, {"member": "HF", "r²SCAN+rVV10": -1.3, "CCSD(T) on a cluster": -1.25, "HSE06-D3(BJ)": -1.06, "rev-vdW-DF2": -1.12, "RPBE": -0.77, "ωB97M-V on a cluster": -1.3}], "agreement": {"margin": 0.03, "all methods but RPBE and CCSD(T) on a cluster and ωB97M-V on a cluster": {"on_each_member's_sign": {"agree": 2, "disagree": 0}, "on_each_pair's_order": {"agree": 1, "disagree": 0}}, "all methods": {"on_each_member's_sign": {"agree": 2, "disagree": 0}, "on_each_pair's_order": {"agree": 1, "disagree": 0}}, "HSE06-D3(BJ) against r²SCAN+rVV10": {"on_each_member's_sign": {"agree": 2, "disagree": 0}, "on_each_pair's_order": {"agree": 1, "disagree": 0}, "mean_difference": 0.285, "mean_absolute_difference_as_percent_of_the_mean_size": 6.2, "mean_absolute_difference_in_changes_between_members_as_percent_of_their_mean_size": 1.4}, "rev-vdW-DF2 against r²SCAN+rVV10": {"on_each_member's_sign": {"agree": 2, "disagree": 0}, "on_each_pair's_order": {"agree": 1, "disagree": 0}, "mean_difference": 0.33, "mean_absolute_difference_as_percent_of_the_mean_size": 7.2, "mean_absolute_difference_in_changes_between_members_as_percent_of_their_mean_size": 4.6}, "RPBE against r²SCAN+rVV10": {"on_each_member's_sign": {"agree": 2, "disagree": 0}, "on_each_pair's_order": {"agree": 1, "disagree": 0}, "mean_difference": 0.825, "mean_absolute_difference_as_percent_of_the_mean_size": 18.0, "mean_absolute_difference_in_changes_between_members_as_percent_of_their_mean_size": 9.0}}}]}